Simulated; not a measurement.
{"film": "amorphous In–Ga oxide (In:Ga = 2:1)", "defect": "one added H", "method": "Plane-wave PAW DFT in VASP 6.6.1, with the potentials In_d, Ga_d_GW, Zn, O and H, at 450 eV, in a periodic amorphous cell of about 72 metal atoms, made self-consistent at the one k-point (¼, ¼, ¼). Each run begins with a rough one in PBEsol, which in a charged cell gives a BRMIX warning, as it starts from neutral atoms. Every run is a single point at a structure that r²SCAN relaxed in our DFT code, in a cell that a learned potential had quenched. A defect's structure is a minimum from a search about one site. It needn't be the lowest there, nor its charge the stable one. The cell has one defect for about 100 O, and a uniform background cancels any charge. Its O are matched to the perfect film's by the least movement, which also names any vacant site, and a distance from the defect is from the nearest of that site and its H. r²SCAN and LAK are meta-GGAs, and HSE06 is a screened hybrid. A shift is a core electron's binding energy, as XPS sees it, less its element's mean in the perfect cell. An initial-state shift has no hole, and is that of the depth of r²SCAN's 1s level, for the metals too. A shift with the hole comes from the cost in total energy of taking an electron from one atom's O 1s, In 3d, Ga 2p or Zn 2p shell and out of the cell, while the valence electrons relax, without spin, and the atoms and the other core electrons are held. That cost less the 1s level's depth is set against its mean over eight O, or two atoms of that metal, drawn at random from the perfect cell, and the difference is added to the initial-state shift. A defect's cell is aligned with the perfect one on the levels of the half of the atoms that lie furthest from the defect. The atoms described are any hydroxyl's O, the nearest metal to any H on metal and, where electrons are trapped, the nearby metal or pair of metals whose spheres gain most s electrons in r²SCAN. Beside an H, those must also match the metals that hold the electrons in our DFT code. If that leaves no O or no metal, the most changed one is added, which is that within 4 Å whose 1s level the defect moves most, up or down. In, Ga and Zn count as bonded to O within 2.65, 2.35 and 2.5 Å, and to H within 2.45, 2.2 and 2.25, and H to O within 1.3.", "film's_making": "The film is modelled by 8 cubic, periodic and stoichiometric cells of 180 atoms, with no surface and no hydrogen of their own. A learned potential cooled each from a melt, at 10 K/ps from 1,900 to 700 K, at no pressure. r²SCAN relaxed the cells to zero pressure, though a cube keeps a shear stress of about 1 GPa, and aged them: it put a vacancy (neutral, and +2) or a proton at each O, or a hydride beside each metal atom, relaxed, undid that and relaxed again, and kept any form that was over 0.04 eV lower with no O–O or metal–metal bond. A wider search can still find lower ones. A sputtered or ALD film isn't made so, and its structure may differ.", "known_errors": "An initial-state shift can have the wrong sign beside a defect: in our first 450 or so defects, r²SCAN's hole added 0.4 to 1.0 eV at a hydroxyl, and took 0.3 to 1.0 eV from a metal with trapped electrons, 0.2 ± 0.1 from a hydride's metal and 0.1 ± 0.2 from an O beside a vacancy. Beside a charged defect that was alone, with no free carriers, the shifts would be roughly 0.2 eV higher for each positive charge and lower for each negative one, which can be 100% of them, and that isn't added. The few drawn atoms leave the zero of the shifts with a hole unsure by about 0.04 eV, or 8% of a shift of 0.5 eV. In five defects' cells, a cutoff of 600 eV or four k-points moved r²SCAN's shifts by at most 0.01 eV, or 2% of their mean size. Between gases, such shifts were within about 5% of those of PySCF with all electrons, though each metal had only two or three gases. No larger cell was tried, and no second code has repeated a film.", "lab_check": "Against hydroxyls' measured O 1s shifts in eight crystalline hydroxides and oxyhydroxides, r²SCAN's were 14% (0.16 eV) off on average, mostly too small, which passes our bar of 25%. LAK's and HSE06's were 12% off. In amorphous InGaZnO₄, ZnGa₂O₄ and ZnAl₂O₄, seven separations of O 1s from a metal's line, less the same in that metal's own oxide, were 92% (0.23 eV) off in r²SCAN, which misses that bar, though the sources themselves scatter by 0.1 to 0.3 eV. The shifts of metal–metal bonds in GaSe and InSe had the right sign and were 33% too small, but are too few for a test. No shift at a vacancy or a hydride was checked.", "series": "XPS shifts: added H atoms in amorphous In–Ga oxide (In:Ga = 2:1)", "cell": {"name": "cell 7, site 161", "atoms_with_no_defect": "In48 Ga24 O108", "side_Å": 13.21, "film's_density_g/cm³": 6.44}, "charge": "+1", "hydrogen_is": "a hydroxyl", "atoms_within_4_Å_of_the_defect_or_described_below,_by_their_numbers_in_this_cell,_xyz_in_Å": "H 180: 0.00 0.00 0.00; O 167: -0.60 0.51 0.58; O 138: 0.43 -1.54 -1.19; In 3: -2.20 1.34 -0.56; In 26: 0.16 1.82 2.09; O 161: 0.45 -1.69 2.18; In 9: -0.08 -2.77 0.43; O 174: -0.53 2.37 -1.63; O 99: 2.46 1.12 -1.29; Ga 69: -0.57 -1.56 -2.82; O 176: -2.24 -1.68 -2.00; O 91: 0.35 -0.02 -3.43; O 160: 1.07 3.21 0.81; In 44: 1.51 3.00 -1.27; O 168: -2.36 -2.63 0.72; Ga 57: 2.03 -2.40 -1.85; O 148: -1.93 2.47 1.89; O 84: 2.12 -3.02 0.12; Ga 55: 3.74 0.48 -0.12; Ga 63: 2.15 0.42 -3.07; O 158: -3.86 0.00 -0.29; O 145: -2.79 0.81 -2.60; O 146: 3.58 -0.40 1.54; In 35: 2.43 -2.23 2.20", "atoms": [{"line": "O 1s of atom 167", "is": "a hydroxyl's O", "neighbours_(and_how_many_O_each_metal_has)": "In at 2.13 Å (5 O), In at 2.14 Å (6 O); H at 0.977 Å", "from_the_defect_Å": 0.98, "in_the_perfect_film": "In at 2.06 Å (4 O), In at 2.06 Å (5 O), In at 2.12 Å (6 O)", "moved_from_there_Å": 0.31, "initial-state_shift_in_r²SCAN_eV": 0.44, "of_which_the_change_from_the_perfect_film_eV": 0.52, "shift_with_the_hole_eV": {"r²SCAN": 1.16, "LAK": 1.28, "HSE06": 1.17}}, {"line": "Ga 2p of atom 63", "is": "the most changed metal within 4 Å", "neighbours": "O at 1.89, 1.89, 1.94, 2.04 and 2.04 Å; nearest metal Ga at 3.08 Å", "from_the_defect_Å": 3.77, "in_the_perfect_film": "O at 1.83, 1.86, 1.88 and 1.95 Å; nearest metal Ga at 3.02 Å", "moved_from_there_Å": 0.27, "initial-state_shift_in_r²SCAN_eV": 0.12, "of_which_the_change_from_the_perfect_film_eV": -0.3, "shift_with_the_hole_eV": {"r²SCAN": 0.1, "LAK": 0.14, "HSE06": 0.11}}], "other_atoms_within_4_Å": {"columns": "the atom (and its neighbours), its distance from the defect in Å, its initial-state shift in r²SCAN, and the change in that from the perfect film, in eV", "rows": ["O 138 (InGa2) 1.99 -0.34 -0.07", "In 3 (5 O) 2.64 0.22 0.08", "In 26 (6 O) 2.78 0.61 0.02", "O 161 (In3) 2.79 -0.53 -0.31", "In 9 (6 O, was 4 O) 2.80 -0.06 -0.14", "O 174 (In4) 2.92 -0.33 -0.10", "O 99 (InGa2) 3.00 0.22 -0.43", "Ga 69 (5 O) 3.27 -0.39 -0.10", "O 176 (InGa2) 3.44 -0.43 -0.32", "O 91 (In2Ga2, was InGa2) 3.45 0.02 -0.19", "O 160 (In2Ga) 3.48 0.17 -0.09", "In 44 (6 O) 3.59 -0.38 -0.21", "O 168 (In4) 3.60 0.24 -0.36", "Ga 57 (5 O) 3.65 -0.23 0.20", "O 148 (In3) 3.66 0.39 0.18", "O 84 (In3Ga, was In2Ga) 3.69 -0.21 0.50", "Ga 55 (4 O) 3.77 0.17 -0.23", "O 158 (In3Ga) 3.87 -0.18 -0.14", "O 145 (InGa2) 3.90 0.13 -0.04", "O 146 (In3Ga) 3.92 0.02 0.04", "In 35 (6 O) 3.97 -0.37 -0.02"]}, "initial-state_shifts_in_r²SCAN_of_the_cell's_107_O_other_than_a_hydroxyl's": {"mean_change_from_the_perfect_film_of_the_13_within_4_Å_eV": -0.1, "greatest_eV": {"here": 0.9, "at_the_same_sites_in_the_perfect_film": 0.89}, "number_over_+0.8_eV": {"here": 2, "at_the_same_sites_in_the_perfect_film": 3}}, "rough_addition_to_the_shifts_beside_the_defect_if_it_were_alone,_with_no_background_or_free_carriers,_as_a_point_charge_in_the_film's_calculated_static_permittivity_eV": 0.17, "mean_seconds_for_one_hole_on_16_vCPUs,_with_the_last_two_starting_from_r²SCAN's_orbitals": {"the start in PBEsol": 282, "r²SCAN": 474, "LAK": 736, "HSE06": 2538}, "run_times": ["r²SCAN ground state, with core levels and field gradients, in VASP, 2 runs (180 to 181 atoms): 738 to 745 s each on 16 vCPUs (AMD EPYC).", "single points with a core hole in r²SCAN, then LAK, then HSE06, in VASP, 2 runs (181 atoms): 4,014 to 4,048 s each on 16 vCPUs (AMD EPYC, Intel Xeon).", "LAK ground state, with core levels and field gradients, in VASP (181 atoms): 1,131 s on 16 vCPUs (AMD EPYC).", "HSE06 ground state, with core levels and field gradients, in VASP (181 atoms): 3,080 s on 16 vCPUs (Intel Xeon)."]}